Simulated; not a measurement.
{"formula": "Ca5Sn3H", "space_group": "I4/mcm", "property": "magnetic moments under pressure", "method": {"name": "r²SCAN, from cells of slightly less and more volume with the shape and atoms relaxed, at 0 K", "program": "dft", "known_error": "In our tests of r²SCAN on three strongly magnetic metals, the net moment's fall with pressure was within 12% of the measured one in two of them, but three times too small in YFe₂, and in 29 crystals whose d ln m/d ln V was 1 or more, another meta-GGA found no magnetic order in half, and typically differed by a factor of two in the rest."}, "notes": ["The values leave out spin–orbit coupling."], "caution": "The crystal's structure or ground state is in some doubt; see the notes after the results.", "values": {"log_moment_slope_with_log_volume": 2.77, "hydrostatic_bulk_modulus_GPa": 39.1}, "structure": {"cell": {"a": 8.163, "c": 14.96}, "sites": [["Ca", "4c", 0, 0, 0], ["Ca", "16l", 0.1617, 0.6617, 0.1517], ["Sn", "4a", 0, 0, 0.25], ["Sn", "8h", 0.3742, 0.8742, 0], ["H", "4b", 0, 0.5, 0.25]], "relaxed_in": "r²SCAN", "starting_structure": "a calculated one from the Materials Project"}, "ground_state": {"method": "r²SCAN", "program": "dft", "energy_above_hull_meV_per_atom": 0, "magnetic_order": "ferromagnetic", "kind_of_order_is_decided_in_this_method": false}, "notes_on_the_results": {"notes": ["With 2% less and more volume (steps of 0.02 in ln V), and the shape and atoms relaxed, in the same magnetic order, the pressure changes by +0.81 and −0.75 GPa, which is a bulk modulus of 39.1 GPa. Each 1% of volume changes a by 0.27% and c by 0.47%.", "The integral of the spin density's size, which is 0.07 μB per atom, changes by −6.18% when squeezed and by +4.91% when stretched, so d ln m/d ln V is 2.77. The net moment changes by −0.037 and +0.029 μB per formula unit.", "The remaining notes are on the crystal's structure and ground state.", "The magnetic order is undecided, since the lowest states are too close to rank with confidence. DFT often gives a metal weak moments that the real one lacks, so this one's may not be real."]}, "run_times": {"this_property": ["r²SCAN relaxation in a fixed cell, 7 runs (18 atoms, 200 k-points, spin-polarised): from 34 s (1 step) to 60 s (3 steps) on 16 vCPUs (AMD EPYC), summing to 4.8 min."]}}